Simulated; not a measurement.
{"formula": "CaNi2Zn4", "space_group": "I4/mmm", "property": "plasma frequency and Fermi velocity", "method": {"name": "r²SCAN", "program": "The DFT code and BoltzTraP2 26.3.1", "known_error": "In our tests on 28 metals, its plasma frequencies missed the measured ones by 13% in the median and were mostly too high, most of all in the magnets Fe and FeSn, at 1.7 and 2.6 times the measured."}, "notes": ["BoltzTraP2 interpolated the bands from 196 irreducible k-points. The sums over the Fermi surface are at 300 K, without spin–orbit coupling. The plasma frequency is Drude's, unscreened. All electrons are taken to have one mean free path λ, which isn't calculated. Correlations that make electrons heavier are left out."], "structure": {"cell": {"a": 6.372, "c": 4.997}, "sites": [["Ca", "2a", 0, 0, 0], ["Ni", "4d", 0, 0.5, 0.25], ["Zn", "8h", 0.3054, 0.3054, 0]], "relaxed_in": "r²SCAN", "starting_structure": "a calculated one from the Alexandria database"}, "values": {"plasma_frequency_eV": 4.47, "rms_fermi_velocity_1e5_m_per_s": 4.52, "resistivity_times_mean_free_path_1e-16_ohm_m2": 11.8, "lowest_plasma_frequency_eV": 3.67, "highest_plasma_frequency_eV": 4.82, "resistivity_times_mean_free_path_along_best_axis_1e-16_ohm_m2": 10.5, "resistivity_times_mean_free_path_along_worst_axis_1e-16_ohm_m2": 15.7}, "ground_state": {"method": "r²SCAN", "program": "dft", "energy_above_hull_meV_per_atom": 94, "magnetic_order": "none"}, "notes_on_the_results": {"notes": ["The plasma frequency is 4.82 eV in the ab plane and 3.67 along c, with a root mean square of 4.47. On their own k-mesh, these sums have 0.54 states per eV and atom at the Fermi level.", "The resistivity times λ is 10.5 × 10⁻¹⁶ Ω m² in the ab plane and 15.7 along c, with a harmonic mean of 11.8."]}, "run_times": {"this_property": ["r²SCAN single point with band energies, 2 runs (7 atoms, 8×8×8 k-mesh): 9 s (bands at 78 k-points) and 12 s (bands at 196 k-points) on 4 vCPUs (AMD EPYC).", "r²SCAN single point with band energies (7 atoms, 8×8×8 k-mesh, bands at 320 k-points): 8 s on 16 vCPUs (AMD EPYC).", "BoltzTraP2, band interpolation and Boltzmann transport, 2 runs (7 atoms, 5 bands): 6 s (196 irreducible k-points) and 7 s (78 irreducible k-points) on 4 vCPUs (AMD EPYC).", "Together these used 4.4 vCPU-minutes."]}}